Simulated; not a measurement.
{"formula": "Sr2Cu9Al", "space_group": "Cmmm", "property": "relaxed structure and formation energy", "method": {"name": "r²SCAN", "program": "dft", "known_error": "On alloys and other crystals with few anions or none in our tests, it missed measured formation enthalpies by 0.05 eV per atom and volumes by 1.5% on average. Its competing phases and elements may have used any of our builds. Put on one zero, their energies agreed within 0.13 meV per atom in nine of ten, but about one magnetic run in fifty ended in another state."}, "notes": ["A learned potential took the relaxation's first steps, and DFT finished it. No distortion of lower symmetry was looked for, except any that an order of spins or orbitals brings, so the crystal may be unstable against one.", "The hull is built from a list of measured and predicted phases of these elements, in the same method. Most of those were relaxed by a learned potential and then loosely by DFT, which in a few left the potential's cell as it was.", "In our tests the cohesive energies of 22 transition metals missed by 0.4 eV per atom on average, and a compound carries its elements' errors in proportion.", "The states at the Fermi level are averaged over about 0.1 eV.", "A label such as Cu1 counts that element's sites, in the structure's order.", "The formation energy is relative to fcc Sr (ferromagnetic in r²SCAN, unlike the real metal; the moments lower that metal by about 8 meV per Sr atom), fcc Cu and fcc Al.", "Our list of phases has no other structure of this formula, so none was compared."], "structure": {"cell": {"a": 5.318, "b": 9.029, "c": 8.015}, "sites": [["Sr", "4k", 0, 0, 0.2421], ["Cu", "2b", 0.5, 0, 0], ["Cu", "4e", 0.25, 0.25, 0], ["Cu", "4f", 0.25, 0.25, 0.5], ["Cu", "8n", 0, 0.3351, 0.248], ["Al", "2c", 0.5, 0, 0.5]], "relaxed_in": "r²SCAN", "before_relaxation": {"source": "a calculated one, made by putting other elements into a structure from the Materials Project or the Crystallography Open Database and relaxing it with the learned potential PET-OMat", "space_group": "Cmmm", "cell": {"a": 5.375, "b": 9.058, "c": 8.09}, "sites": [["Sr", "4k", 0, 0, 0.2428], ["Cu", "2b", 0.5, 0, 0], ["Cu", "4e", 0.25, 0.25, 0], ["Cu", "4f", 0.25, 0.25, 0.5], ["Cu", "8n", 0, 0.336, 0.2484], ["Al", "2c", 0.5, 0, 0.5]]}}, "values": {"formation_energy_eV_per_atom": -0.09, "energy_above_hull_meV_per_atom": 23, "cohesive_energy_eV_per_atom": 3.61, "band_gap_eV": 0.0, "states_at_fermi_level_per_eV_per_atom": 0.45, "unenhanced_sommerfeld_coefficient_mJ_per_K2_per_mol_of_atoms": 1.06, "density_g_per_cm3": 6.68, "volume_Å3_per_atom": 16.04, "magnetic_order": "none", "dimensions_of_bonding": 3, "is_polar": false, "nearest_neighbours_Å": {"Cu–Cu": 2.48, "Cu–Al": 2.51, "Sr–Cu": 3.03}, "neighbours": {"Sr": "16 Cu at 3.03 to 3.34 Å, 2 Al at 3.37 Å and 1 Sr at 3.88 Å", "Cu1": "8 Cu (4 at 2.48 and 4 at 2.62 Å) and 4 Sr at 3.29 Å [icosahedron]", "Cu2": "8 Cu (4 at 2.51, 2 at 2.62 and 2 at 2.66 Å) and 4 Sr at 3.26 Å [icosahedron]", "Cu3": "6 Cu (4 at 2.54 and 2 at 2.66 Å), 2 Al at 2.62 Å and 4 Sr at 3.34 Å [icosahedron]", "Cu4": "8 Cu (5 at 2.48 to 2.54 and 3 at 2.98 to 3.07 Å), 1 Al at 2.51 Å and 3 Sr (1 at 3.03 and 2 at 3.05 Å)", "Al": "8 Cu (4 at 2.51 and 4 at 2.62 Å) and 4 Sr at 3.37 Å [icosahedron]"}, "lowest_mixture_of_other_formulas": [{"formula": "SrCu13", "space_group": "Fm-3c", "share_of_atoms": 0.467, "formation_energy_eV_per_atom": -0.031, "structure_is_by_analogy": true}, {"formula": "SrCu2Al", "space_group": "R-3m", "share_of_atoms": 0.333, "formation_energy_eV_per_atom": -0.258, "structure_is_by_analogy": true}, {"formula": "SrCu3", "space_group": "R-3m", "share_of_atoms": 0.2, "formation_energy_eV_per_atom": -0.062, "structure_is_from": "OQMD"}], "energy_above_that_mixture_meV_per_atom": 23}, "notes_on_the_results": {"notes": ["No lower state came from starting with parallel spins."]}, "run_times": {"relaxation_and_ground_state": ["The learned potential PET-MAD, first guess at the structure, which DFT may not use (12 atoms): 15 s on 4 vCPUs (AMD EPYC).", "r²SCAN single point, 4 runs (12 atoms): from 15 s (180 k-points, light settings) to 29 s (180 k-points, spin-polarised, light settings) on 4 vCPUs (AMD EPYC), summing to 81 s.", "r²SCAN single point (12 atoms, 480 k-points): 10 s on 16 vCPUs (AMD EPYC).", "r²SCAN relaxation, 2 runs (12 atoms): 12 s (192 k-points, 5 steps) and 21 s (480 k-points, 4 steps) on 16 vCPUs (AMD EPYC).", "r²SCAN single point with band energies (12 atoms, 256 k-points, bands at 193 k-points): 19 s on 16 vCPUs (AMD EPYC).", "Together these used 23 vCPU-minutes."]}}